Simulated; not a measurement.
{"formula": "Cu2HgSiSeS3", "space_group": "Cm", "property": "relaxed structure and formation energy", "method": {"name": "r²SCAN", "program": "dft", "known_error": "On compounds other than oxides and halides in our tests, it missed measured formation enthalpies by 0.06 eV per atom and volumes by 1.6% on average. Its competing phases and elements may have used one too. Put on one zero, their energies agreed within 0.13 meV per atom in nine of ten, but about one magnetic run in fifty ended in another state."}, "notes": ["A learned potential took the relaxation's first steps, and DFT finished it. No distortion of lower symmetry was looked for, except any that an order of spins or orbitals brings, so the crystal may be unstable against one.", "The values with spin–orbit coupling rest on a further run, with no atom moved. All the others leave it out.", "The hull is built from a list of measured and predicted phases of these elements, in the same method. Most of those were relaxed by a learned potential and then loosely by DFT, which in a few left the potential's cell as it was.", "In our tests the cohesive energies of 22 transition metals missed by 0.4 eV per atom on average, and a compound carries its elements' errors in proportion.", "A label such as S1 counts that element's sites, in the structure's order.", "The formation energy is relative to fcc Cu, solid Hg, diamond Si, trigonal Se and orthorhombic S₈.", "Our list of phases has no other structure of this formula, so none was compared.", "r²SCAN puts Cu's and Ag's filled d levels too high, so such a compound's gap is typically 0.6 to 1.1 eV too narrow, and can close."], "caution": "Some of these results are doubtful; see the notes after them.", "values": {"formation_energy_eV_per_atom": -0.456, "energy_above_hull_meV_per_atom": 30, "cohesive_energy_eV_per_atom": 3.49, "band_gap_eV": 0.59, "gap_is_direct": true, "least_direct_gap_eV": 0.59, "density_g_per_cm3": 5.51, "volume_Å3_per_atom": 19.99, "magnetic_order": "none", "formation_energy_with_spin_orbit_eV_per_atom": -0.458, "band_gap_with_spin_orbit_eV": 0.58, "least_direct_gap_with_spin_orbit_eV": 0.58, "dimensions_of_bonding": 3, "is_polar": true, "nearest_neighbours_Å": {"Si–S": 2.15, "Cu–S": 2.29, "Si–Se": 2.29, "Hg–S": 2.56}, "neighbours": {"Cu": "3 S (1 at 2.29 and 2 at 2.30 Å) and 1 Se at 2.45 Å [CuS₃Se tetrahedron, angles 102 to 119°]", "Hg": "3 S (1 at 2.56 and 2 at 2.61 Å) and 1 Se at 2.63 Å [HgS₃Se tetrahedron, angles 106 to 117°]", "Si": "3 S at 2.15 Å and 1 Se at 2.29 Å [SiS₃Se tetrahedron, angles 101 to 114°]", "Se": "1 Si at 2.29 Å, 2 Cu at 2.45 Å and 1 Hg at 2.63 Å", "S1": "1 Si at 2.15 Å, 2 Cu at 2.29 Å and 1 Hg at 2.56 Å", "S2": "1 Si at 2.15 Å, 2 Cu at 2.30 Å and 1 Hg at 2.61 Å"}, "shortest_distances_of_other_pairs_Å": {"Cu–Cu": 3.68, "Cu–Si": 3.69, "Cu–Hg": 3.71, "Hg–Si": 3.86}, "lowest_mixture_of_other_formulas": [{"formula": "Cu5Si2S7", "space_group": "C2", "share_of_atoms": 0.7, "formation_energy_eV_per_atom": -0.55, "structure_is_by_analogy": true}, {"formula": "HgSe", "space_group": "P3_221", "share_of_atoms": 0.15, "formation_energy_eV_per_atom": -0.261, "structure_is_from": "the Materials Project"}, {"formula": "Hg2SiSe4", "space_group": "I-4", "share_of_atoms": 0.087, "formation_energy_eV_per_atom": -0.377, "structure_is_by_analogy": true}, {"formula": "SiS2", "space_group": "Ibam", "share_of_atoms": 0.037, "formation_energy_eV_per_atom": -0.759, "structure_is_from": "the Materials Project"}, {"formula": "Hg", "share_of_atoms": 0.025}], "energy_above_that_mixture_meV_per_atom": 30}, "structure": {"cell": {"a": 7.843, "b": 7.825, "c": 6.487, "beta": 126.53}, "sites": [["Cu", "4b", 0, 0.2352, 0], ["Hg", "2a", 0.4923, 0, 0.488], ["Si", "2a", 0.9786, 0, 0.4771], ["Se", "2a", 0.3418, 0, 0.7573], ["S", "2a", 0.8973, 0, 0.7409], ["S", "4b", 0.3579, 0.2832, 0.2236]], "relaxed_in": "r²SCAN", "before_relaxation": {"source": "a calculated one from the Open Quantum Materials Database", "space_group": "Cm", "cell": {"a": 7.893, "b": 7.893, "c": 6.52, "beta": 126.35}, "sites": [["Cu", "4b", 0, 0.2372, 0], ["Hg", "2a", 0.4974, 0, 0.4866], ["Si", "2a", 0.98, 0, 0.4779], ["Se", "2a", 0.3435, 0, 0.7558], ["S", "2a", 0.9026, 0, 0.746], ["S", "4b", 0.3574, 0.2843, 0.2231]]}}, "notes_on_the_results": {"notes": ["With a gap as narrow as this crystal's, r²SCAN can put the wrong valley lowest, as it does in Ge.", "Through its 1 Se and 3 S, Cu shares corners with 4 Cu (Cu–S/Se–Cu 107 to 117°), 4 Hg and 4 Si. Through its 1 Se and 3 S, Hg shares corners with 8 Cu and 4 Si. Through its 1 Se and 3 S, Si shares corners with 8 Cu and 4 Hg.", "The Cu₅Si₂S₇ in the mixture lies 8 meV per atom below a measured form, which is in space group Cc (COD 2107232).", "The HgSe in the mixture lies 5 meV per atom below its usual form, which is in space group F-43m (COD 9000047).", "No moments survive from a start with parallel spins.", "The band gap is direct, at Γ."]}, "run_times": {"relaxation_and_ground_state": ["The learned potential PET-MAD, first guess at the structure, which DFT may not use (8 atoms): 11 s on 4 vCPUs (Intel Xeon).", "r²SCAN single point, 4 runs (8 atoms): from 7 s (75 k-points) to 21 s (256 k-points) on 4 vCPUs (AMD EPYC), summing to 55 s.", "r²SCAN relaxation (8 atoms, 120 k-points, 5 steps): 10 s on 16 vCPUs (AMD EPYC).", "r²SCAN single point with band energies (8 atoms, 128 k-points, bands at 227 k-points): 12 s on 16 vCPUs (AMD EPYC).", "r²SCAN single point with band energies (8 atoms, 128 k-points, bands at 20 k-points): 15 s on 4 vCPUs (AMD EPYC).", "r²SCAN+SOC single point with band energies (8 atoms, 75 k-points, bands at 10 k-points): 14 s on 16 vCPUs (AMD EPYC).", "Together these used 15 vCPU-minutes."]}}